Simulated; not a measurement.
{"formula": "RhPd2Pt", "space_group": "P4/mmm", "property": "magnetocrystalline anisotropy and orbital moments", "method": {"name": "r²SCAN with spin–orbit coupling, in the projected form, by second variation, summed by tetrahedra", "program": "dft", "known_error": "On 20 ferromagnetic metals in our tests, given their measured structures and orders, it had the measured easy direction for 16 and the anisotropy constant within a factor of two for 10, but another order can reverse its sign. r²SCAN has no unique form for spins that can tilt. On 60 random magnets with small cells, in the DFT code but with smearing, older PAW data and coarser k-meshes, the spin–orbit part in its multicollinear form, which we trust less, differed from the projected form's by a median of 21%, and had the other sign for 6. In the projected form, second variation came within 10% of self-consistent runs for 56 of the 58 of those that had both."}, "notes": ["The anisotropy field is 2K/M, the magnetic hardness is √(K/μ₀M²), and the bound on the energy product is for a coercivity as large as that field.", "With so heavy an element, second variation can be a third off a self-consistent result.", "The anisotropy is for 0 K, and includes the dipolar energy. We haven't tested the orbital moments against measurements.", "The remaining notes are on the crystal's structure and ground state.", "The magnetic orders were compared without spin–orbit coupling, which is strong on Rh, and can change which is lowest.", "r²SCAN can give a metal moments that are too large, or that the real one lacks, and can choose the wrong order."], "values": {"anisotropy_constant_MJ_per_m3": 4.9, "anisotropy_energy_meV_per_magnetic_atom": 1.8, "easy_axis": "c", "direction_is_clear_of_the_k_point_error": true, "anisotropy_field_T": 27, "magnetic_hardness_parameter": 5.46, "bound_on_the_energy_product_kJ_per_m3": 41, "spin_magnetisation_T": 0.45, "orbital_moments_μB": {"spins along c": {"Rh": 0.107, "Pd": 0.035, "Pt": 0.056}, "spins along a": {"Rh": 0.105, "Pd": 0.026, "Pt": 0.08}}}, "structure": {"cell": {"a": 2.737, "c": 7.918}, "sites": [["Rh", "1a", 0, 0, 0], ["Pd", "2h", 0.5, 0.5, 0.2437], ["Pt", "1b", 0, 0, 0.5]], "relaxed_in": "r²SCAN", "starting_structure": "a calculated one from the Alexandria database"}, "ground_state": {"method": "r²SCAN", "program": "dft", "energy_above_hull_meV_per_atom": 48, "magnetic_order": "ferromagnetic"}, "notes_on_the_results": {"notes": ["Spin–orbit coupling is added to the collinear state by second variation. In r²SCAN the spin moments within atomic spheres are Rh 1.25, Pd 0.45, Pt 0.24 μB. The magnetic atoms are taken to be those of Rh.", "The easy axis is c. Spins at right angles to it, along a, cost 1.81 meV per magnetic atom more, so K = 4.90 MJ/m³, to within about 0.26 from the k-points and how they are summed.", "In meV per magnetic atom, the energy along a less that along c is made of +1.63 from spin–orbit coupling in second variation with smearing, +0.19 from removing the smearing and −0.01 from the dipolar fields between the atoms (without a sample's shape). Half the change in each element's spin–orbit energy is Rh +0.85, Pd −1.02, Pt +1.04. That splits what two elements cause together equally between them, and would add up to the first part if second order were exact. Here the shares add up to +0.87, which is far from it, so they are at best a rough guide to which element causes the anisotropy.", "Orbital moments are means over a site's atoms, projected on orthogonalised (Löwdin) atomic orbitals, in second variation, and positive where parallel to the atom's spin.", "The dipolar part is summed over the spin density of the run without spin–orbit coupling. It leaves out each atom's field on itself, taking an atom to be all the points that lie nearest to it.", "In its projected form, r²SCAN sees the spin density only along the direction that is being tested, so a tilt of the spins away from that direction has no exchange field.", "The finest k-mesh has 26,460 points. The directions' energies are summed on it by tetrahedra, which have no smearing but converge more slowly with the k-mesh. The density, the spin and orbital moments and the elements' shares have a Gaussian smearing of 0.1 eV. The PAW data and the cutoff, of 627 eV, are the defaults of the DFT code."]}, "run_times": {"this_property": ["r²SCAN single point (4 atoms, 980 k-points, spin-polarised): 13 s on 4 vCPUs (Intel Xeon).", "NumPy and SciPy, dipolar sum over the spin density: 1 s on 4 vCPUs (Intel Xeon).", "r²SCAN single point with force-theorem magnetic anisotropy, continued from the converged state, 2 runs (4 atoms, 980 k-points, spin-polarised): 1.8 min (7,840-point k-mesh for the non-self-consistent bands) and 3.3 min (26,460-point k-mesh for the non-self-consistent bands) on 4 vCPUs (Intel Xeon).", "Together these used 21 vCPU-minutes."]}}